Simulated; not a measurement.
{"material": "ErPt₂ on InGaP₂(001)", "family": "metallic compounds on III–V and II–VI semiconductors", "design": {"semiconductor": "InGaP2", "face": "(001)", "contact": "ErPt2"}, "name": "ErPt₂ on InGaP₂(001)", "semiconductor": "InGaP2", "semiconductor_face": "(001)", "contact": "ErPt2", "contact_structure": "relaxed from COD 1524291", "contact_space_group": "Fd-3m", "spin": "none, so any magnetic order is left out", "terminating_element": null, "segregated_element": null, "method": "Periodic cells of alternating semiconductor and contact, each with two interfaces and its own orientation of the contact, which takes the strain. The learned potential PET-MAD chose each cell's endings and arrangement. Our DFT code then relaxed all but the semiconductor's middle in r²SCAN (PAW, 480 eV). A barrier joins r²SCAN's Fermi level to the bulk's HSE06 band edges through the electrostatic potential in that middle, with spin–orbit coupling in the valence edge. It and the interface energy are means of the cell's two interfaces. The interface energy is against the bulk semiconductor and the strained contact, whose strain energy is the learned potential's, at the chemical potentials given, which are in the middle of any range that is left free, and against the pure element for any added atoms. That with no reservoir has each cell at the potentials that favour it least, of those that the two crystals allow with the difference between the two mixed elements held as given. A relaxation has settled once its forces are under 0.12 eV/Å and the next step promises under 0.03 eV, or once they are under 0.35 eV/Å and two steps have gained under 0.03 eV.", "check_against_measurements": {"summary": "This method failed its comparison with measurements on such contacts. Against 47 published barriers of cleanly laid contacts on III–V crystals, nearly all pure metals and two on an antimony-covered face, it was 0.30 eV off (root mean square), and 0.19 eV too low on average. The difference between two contacts on one crystal was 0.22 eV off, which is worse than the 0.17 eV of predicting none, though the difference between two semiconductors under one metal did beat that. These compounds, the ordered alloys and interface energies are unchecked. So these values are this method's, and aren't known to be a real contact's.", "properties": {}}, "known_limit": "Where our DFT code holds a lanthanide's 4f shell in the core, it uses pslibrary's PAW files with an added f projector. That projector was set by agreement with VASP, so a repeat in VASP isn't wholly independent.", "notes": ["the 4f electrons of Er are held in the core, as for a trivalent atom", "every interface is clean and at 0 K; the search lets the outer 3 to 4 Å of each crystal mix, which for a reactive metal can take up most or all of the contact, as that may be only 11 Å thick", "the search is short and can miss the lowest arrangement, and the barriers have no image lowering or band bending", "the k-mesh is shifted to leave out the zone's centre, so states at a band's very edge aren't sampled; a negative barrier means that the Fermi level lies in the band, and its size is rough", "VASP supplied the band edges' small steps from the k-mesh to the true extrema, and the spin–orbit shift", "the learned potential was given Y in place of Er", "the two mixed elements' chemical potentials differ as the energies of formation of InP and GaP do, or as nearly as the contact allows", "InGaP₂ is an ordered crystal, which stands for the alloy with equal parts"], "caution": "Some of these results are doubtful; see the notes after them.", "electron_barrier_eV": 0.9, "hole_barrier_eV": 0.84, "hse06_band_gap_eV": 1.73, "interface_energy_J_per_m2": 0.19, "interface_energy_with_no_reservoir_J_per_m2": 0.86, "values_are": "means over the cells", "cells_without_a_result": 0, "barrier_standard_error_eV": 0.19, "barrier_standard_error_is": "from these cells' scatter", "chemical_potentials_against_the_elements_eV": {"In": -0.35, "Ga": -0.64, "P": -0.35, "Er": -1.82, "Pt": -0.91}, "cells": [{"contact_face": "(111)", "contact_strains_percent": [5.3, 1.4], "area_angstrom2": 80.1, "formula": "Er23Ga19In20P44Pt39", "electron_barrier_eV": 1.01, "hole_barrier_eV": 0.73, "interface_energy_J_per_m2": 0.24, "rough_electron_barriers_at_the_semiconductors_upper_and_lower_faces_from_the_field_in_its_middle_eV": [1.07, 0.95], "k_mesh": [6, 2, 1], "largest_force_eV_per_angstrom": 0.059, "relaxation_settled": true, "thickest_mixed_layer_angstrom": 0.5, "contact_atoms": 62, "contact_atoms_over_3.6_angstrom_from_the_semiconductors": 43, "structure_from_the_learned_potential": {"lattice_angstrom": [[4.002, 4.002, 0.0], [-12.006, 8.004, 0.0], [3.887, -2.799, 39.155]], "species": ["Pt", "Pt", "Pt", "Pt", "Pt", "Pt", "Pt", "Pt", "Pt", "Er", "Er", "Er", "Pt", "Pt", "Pt", "Er", "Er", "P", "P", "P", "P", "In", "In", "In", "In", "In", "P", "P", "P", "P", "P", "Ga", "Ga", "Ga", "Ga", "Ga", "P", "P", "P", "P", "P", "In", "In", "In", "In", "In", "P", "P", "P", "P", "P", "Ga", "Ga", "Ga", "Ga", "Ga", "P", "P", "P", "P", "P", "In", "In", "In", "In", "In", "P", "P", "P", "P", "P", "Ga", "Ga", "Ga", "Ga", "Ga", "P", "P", "P", "P", "P", "In", "In", "In", "In", "In", "P", "P", "P", "P", "P", "Ga", "Ga", "Ga", "Ga", "P", "P", "Er", "P", "P", "P", "Er", "Er", "Pt", "Er", "Pt", "Pt", "Er", "Pt", "Er", "Pt", "Pt", "Pt", "Pt", "Pt", "Pt", "Pt", "Pt", "Er", "Er", "Er", "Pt", "Pt", "Pt", "Er", "Er", "Er", "Pt", "Pt", "Pt", "Pt", "Pt", "Pt", "Pt", "Pt", "Pt", "Er", "Er", "Er", "Pt", "Pt", "Pt", "Er", "Er", "Er"], "cartesian_positions_angstrom": [[0.025, 1.282, -15.278], [-7.141, 10.65, -15.136], [-6.266, 8.005, -15.072], [-5.711, 5.34, -15.168], [-2.994, 5.005, -15.094], [-8.318, 6.117, -14.968], [-0.843, 6.774, -15.064], [-0.512, 4.026, -14.988], [2.164, 3.22, -15.07], [1.4, 5.618, -13.483], [-3.76, 7.808, -13.229], [-7.776, 8.886, -12.808], [-8.247, 11.705, -12.9], [-6.356, 6.348, -12.785], [-1.638, 5.687, -12.745], [0.662, 2.406, -12.677], [-4.383, 4.322, -12.502], [-1.765, 3.598, -11.695], [-10.197, 7.983, -11.619], [-5.636, 8.008, -11.209], [2.174, 4.068, -11.19], [-1.989, 6.437, -10.13], [-6.1, 5.661, -10.018], [-6.019, 10.123, -9.82], [-10.024, 9.911, -9.741], [-1.997, 2.106, -9.65], [-3.982, 5.976, -8.512], [-0.12, 6.03, -8.36], [-7.984, 6.007, -8.349], [-8.0, 9.993, -8.261], [0.017, 2.029, -8.18], [-7.951, 7.973, -6.997], [-4.0, 4.047, -7.081], [-4.011, 7.954, -7.11], [-0.007, -0.003, -6.955], [-0.025, 4.073, -6.976], [-9.978, 7.993, -5.709], [-2.008, 8.01, -5.758], [-5.959, 7.99, -5.717], [1.988, 4.013, -5.689], [-2.034, 4.008, -5.71], [-6.003, 10.005, -4.164], [-2.001, 6.003, -4.164], [-6.003, 6.003, -4.164], [2.001, 2.001, -4.164], [-2.001, 2.001, -4.164], [-8.004, 6.003, -2.616], [0.0, 6.003, -2.616], [-4.002, 6.003, -2.616], [-8.004, 10.005, -2.616], [0.0, 2.001, -2.616], [-8.004, 8.004, -1.308], [-4.002, 4.002, -1.308], [-4.002, 8.004, -1.308], [0.0, 0.0, -1.308], [0.0, 4.002, -1.308], [-10.005, 8.004, 0.0], [-2.001, 8.004, 0.0], [-6.003, 8.004, 0.0], [2.001, 4.002, 0.0], [-2.001, 4.002, 0.0], [-6.003, 10.005, 1.549], [-2.001, 6.003, 1.549], [-6.003, 6.003, 1.549], [2.001, 2.001, 1.549], [-2.001, 2.001, 1.549], [-8.004, 6.003, 3.098], [0.0, 6.003, 3.098], [-4.002, 6.003, 3.098], [-8.004, 10.005, 3.098], [0.0, 2.001, 3.098], [-8.004, 8.004, 4.406], [-4.002, 4.002, 4.406], [-4.002, 8.004, 4.406], [0.0, 0.0, 4.406], [0.0, 4.002, 4.406], [-9.99, 7.962, 5.73], [-2.027, 8.054, 5.73], [-6.005, 8.03, 5.748], [2.006, 3.987, 5.681], [-1.994, 3.985, 5.663], [-1.976, 1.994, 7.197], [-2.087, 5.99, 7.178], [-9.941, 9.997, 7.222], [-6.134, 6.055, 7.358], [-5.904, 10.003, 7.384], [-0.026, 5.84, 8.654], [-4.044, 5.842, 8.731], [0.036, 1.959, 8.73], [-7.998, 10.147, 8.852], [-8.013, 6.005, 9.076], [-3.981, 3.779, 9.893], [0.042, 3.908, 10.001], [-8.115, 8.139, 10.042], [0.011, 0.122, 10.193], [-1.994, 4.104, 11.196], [-5.968, 8.108, 11.335], [-3.763, 6.445, 11.354], [1.909, 4.044, 11.474], [-10.01, 8.254, 11.74], [-5.489, 4.172, 11.906], [-7.697, 5.951, 12.38], [-0.357, 5.602, 12.997], [1.982, 2.302, 13.034], [-7.267, 9.936, 12.889], [-2.255, 3.46, 13.366], [-5.71, 7.675, 13.634], [-0.654, 1.253, 13.502], [-2.667, 7.428, 13.929], [-4.234, 5.049, 14.65], [-5.468, 10.228, 15.14], [1.221, 3.681, 15.282], [-10.168, 9.0, 15.396], [-6.822, 5.746, 15.593], [-8.172, 11.038, 15.369], [-3.301, 2.374, 15.633], [-1.432, 4.352, 15.744], [-4.539, 7.664, 15.972], [-0.682, 1.629, 16.989], [-7.361, 8.378, 16.428], [-1.992, 6.914, 17.044], [-10.463, 7.297, 17.455], [-5.033, 5.735, 17.664], [0.382, 4.664, 17.66], [-9.558, 10.465, 18.02], [-4.248, 9.373, 18.173], [-2.928, 3.805, 18.24], [-8.89, 7.965, 19.593], [-3.648, 6.245, 19.956], [1.757, 5.15, 19.886], [-11.616, 8.433, 19.589], [-6.258, 7.071, 19.851], [-0.928, 5.745, 19.75], [-6.796, 9.808, 19.742], [-5.762, 4.373, 19.851], [-0.201, 3.102, 19.779], [-9.529, 10.478, 21.366], [-4.315, 8.834, 21.413], [-2.946, 3.731, 21.504], [-7.502, 8.298, 21.894], [-1.912, 6.795, 21.992], [-0.515, 1.462, 21.897], [-10.445, 7.361, 22.31], [-5.293, 5.847, 22.796], [0.212, 4.64, 22.491]]}, "structure_relaxed_in_r2scan": {"lattice_angstrom": [[4.002, 4.002, 0.0], [-12.006, 8.004, 0.0], [3.928, -2.819, 38.937]], "species": ["Pt", "Pt", "Pt", "Pt", "Pt", "Pt", "Pt", "Pt", "Pt", "Er", "Er", "Er", "Pt", "Pt", "Pt", "Er", "Er", "P", "P", "P", "P", "In", "In", "In", "In", "In", "P", "P", "P", "P", "P", "Ga", "Ga", "Ga", "Ga", "Ga", "P", "P", "P", "P", "P", "In", "In", "In", "In", "In", "P", "P", "P", "P", "P", "Ga", "Ga", "Ga", "Ga", "Ga", "P", "P", "P", "P", "P", "In", "In", "In", "In", "In", "P", "P", "P", "P", "P", "Ga", "Ga", "Ga", "Ga", "Ga", "P", "P", "P", "P", "P", "In", "In", "In", "In", "In", "P", "P", "P", "P", "P", "Ga", "Ga", "Ga", "Ga", "P", "P", "Er", "P", "P", "P", "Er", "Er", "Pt", "Er", "Pt", "Pt", "Er", "Pt", "Er", "Pt", "Pt", "Pt", "Pt", "Pt", "Pt", "Pt", "Pt", "Er", "Er", "Er", "Pt", "Pt", "Pt", "Er", "Er", "Er", "Pt", "Pt", "Pt", "Pt", "Pt", "Pt", "Pt", "Pt", "Pt", "Er", "Er", "Er", "Pt", "Pt", "Pt", "Er", "Er", "Er"], "cartesian_positions_angstrom": [[-0.018, 1.223, -15.225], [-7.096, 10.63, -15.09], [-6.163, 7.965, -14.99], [-5.705, 5.285, -15.09], [-2.959, 4.95, -15.09], [-8.292, 6.125, -14.952], [-0.832, 6.728, -15.007], [-0.492, 3.983, -14.91], [2.186, 3.086, -15.019], [1.428, 5.532, -13.546], [-3.747, 7.762, -13.246], [-7.865, 8.85, -12.909], [-8.261, 11.654, -12.829], [-6.376, 6.293, -12.707], [-1.654, 5.601, -12.704], [0.626, 2.362, -12.689], [-4.376, 4.276, -12.62], [-1.838, 3.463, -11.749], [-10.181, 8.02, -11.581], [-5.692, 8.111, -11.325], [2.08, 4.03, -11.204], [-1.989, 6.429, -10.166], [-6.048, 5.737, -10.032], [-5.999, 10.131, -9.822], [-10.018, 9.905, -9.747], [-2.015, 2.056, -9.653], [-3.969, 6.002, -8.506], [-0.14, 6.031, -8.353], [-7.953, 6.027, -8.357], [-7.988, 10.004, -8.274], [0.013, 2.024, -8.191], [-7.943, 7.979, -7.001], [-4.008, 4.048, -7.084], [-4.003, 7.979, -7.107], [-0.007, -0.001, -6.954], [-0.036, 4.065, -6.979], [-9.974, 7.997, -5.712], [-2.007, 8.014, -5.752], [-5.956, 7.999, -5.717], [1.98, 4.013, -5.696], [-2.041, 4.008, -5.713], [-6.003, 10.005, -4.164], [-2.001, 6.003, -4.164], [-6.003, 6.003, -4.164], [2.001, 2.001, -4.164], [-2.001, 2.001, -4.164], [-8.004, 6.003, -2.616], [0.0, 6.003, -2.616], [-4.002, 6.003, -2.616], [-8.004, 10.005, -2.616], [0.0, 2.001, -2.616], [-8.004, 8.004, -1.308], [-4.002, 4.002, -1.308], [-4.002, 8.004, -1.308], [0.0, 0.0, -1.308], [0.0, 4.002, -1.308], [-10.005, 8.004, 0.0], [-2.001, 8.004, 0.0], [-6.003, 8.004, 0.0], [2.001, 4.002, 0.0], [-2.001, 4.002, 0.0], [-6.003, 10.005, 1.549], [-2.001, 6.003, 1.549], [-6.003, 6.003, 1.549], [2.001, 2.001, 1.549], [-2.001, 2.001, 1.549], [-8.004, 6.003, 3.098], [0.0, 6.003, 3.098], [-4.002, 6.003, 3.098], [-8.004, 10.005, 3.098], [0.0, 2.001, 3.098], [-8.004, 8.004, 4.406], [-4.002, 4.002, 4.406], [-4.002, 8.004, 4.406], [0.0, 0.0, 4.406], [0.0, 4.002, 4.406], [-9.992, 7.97, 5.74], [-2.024, 8.062, 5.747], [-6.005, 8.033, 5.761], [2.006, 3.996, 5.694], [-1.995, 4.006, 5.676], [-1.963, 2.011, 7.205], [-2.087, 6.001, 7.214], [-9.946, 10.002, 7.239], [-6.125, 6.063, 7.384], [-5.901, 10.011, 7.4], [-0.005, 5.89, 8.672], [-4.04, 5.906, 8.79], [0.037, 1.99, 8.765], [-8.0, 10.149, 8.87], [-8.013, 6.017, 9.102], [-3.986, 3.823, 9.92], [0.088, 3.964, 10.014], [-8.096, 8.147, 10.064], [0.035, 0.129, 10.207], [-1.968, 4.211, 11.174], [-5.96, 8.163, 11.397], [-3.789, 6.456, 11.434], [1.936, 4.1, 11.507], [-10.005, 8.23, 11.736], [-5.532, 4.198, 11.887], [-7.744, 5.944, 12.359], [-0.38, 5.549, 13.107], [1.975, 2.289, 13.003], [-7.278, 9.984, 12.894], [-2.335, 3.463, 13.292], [-5.92, 7.637, 13.696], [-0.696, 1.292, 13.562], [-2.653, 7.385, 13.92], [-4.252, 5.053, 14.717], [-5.504, 10.243, 15.077], [1.216, 3.738, 15.179], [-10.268, 9.019, 15.392], [-6.854, 5.781, 15.555], [-8.232, 10.998, 15.337], [-3.318, 2.396, 15.612], [-1.463, 4.349, 15.694], [-4.531, 7.725, 15.927], [-0.689, 1.61, 16.993], [-7.345, 8.406, 16.427], [-2.019, 6.889, 17.017], [-10.48, 7.253, 17.371], [-5.036, 5.697, 17.574], [0.411, 4.597, 17.563], [-9.583, 10.435, 17.946], [-4.22, 9.393, 18.138], [-2.963, 3.79, 18.174], [-8.87, 7.964, 19.452], [-3.629, 6.159, 19.863], [1.766, 5.161, 19.768], [-11.607, 8.395, 19.476], [-6.21, 7.056, 19.764], [-0.92, 5.716, 19.583], [-6.756, 9.763, 19.646], [-5.794, 4.344, 19.763], [-0.179, 3.087, 19.706], [-9.47, 10.447, 21.243], [-4.33, 8.727, 21.308], [-2.897, 3.691, 21.404], [-7.508, 8.263, 21.764], [-1.863, 6.713, 21.849], [-0.507, 1.394, 21.76], [-10.38, 7.338, 22.095], [-5.284, 5.773, 22.595], [0.264, 4.574, 22.317]]}}, {"contact_face": "(311)", "contact_strains_percent": [5.3, -4.7], "area_angstrom2": 48.0, "formula": "Er12Ga11In12P26Pt23", "electron_barrier_eV": 1.16, "hole_barrier_eV": 0.57, "interface_energy_J_per_m2": 0.07, "rough_electron_barriers_at_the_semiconductors_upper_and_lower_faces_from_the_field_in_its_middle_eV": [1.28, 1.04], "k_mesh": [6, 4, 1], "largest_force_eV_per_angstrom": 0.086, "relaxation_settled": true, "thickest_mixed_layer_angstrom": 1.5, "contact_atoms": 35, "contact_atoms_over_3.6_angstrom_from_the_semiconductors": 18, "structure_from_the_learned_potential": {"lattice_angstrom": [[4.002, 4.002, 0.0], [-8.004, 4.002, 0.0], [3.533, -0.056, 37.233]], "species": ["Er", "Pt", "Pt", "Er", "Pt", "Pt", "P", "Pt", "Er", "Er", "Pt", "Pt", "P", "P", "In", "In", "In", "P", "P", "P", "Ga", "Ga", "Ga", "P", "P", "P", "In", "In", "In", "P", "P", "P", "Ga", "Ga", "Ga", "P", "P", "P", "In", "In", "In", "P", "P", "P", "Ga", "Ga", "Ga", "P", "P", "P", "In", "In", "In", "P", "P", "P", "Ga", "Ga", "Er", "P", "P", "Pt", "Pt", "Pt", "Er", "Er", "Pt", "Er", "Pt", "Pt", "Pt", "Pt", "Er", "Pt", "Pt", "Pt", "Er", "Pt", "Er", "Pt", "Pt", "Pt", "Er", "Pt"], "cartesian_positions_angstrom": [[-4.441, 5.749, -15.619], [-3.626, 2.967, -15.277], [0.415, 0.54, -15.264], [1.312, 3.962, -15.122], [-1.598, 4.879, -15.111], [-5.969, 3.163, -13.579], [-0.172, 5.722, -13.37], [1.716, 1.877, -13.316], [-1.187, 2.375, -13.257], [-3.666, 4.839, -12.422], [3.547, 3.658, -12.42], [0.927, 4.243, -11.929], [-6.386, 3.941, -11.375], [-1.366, 4.029, -11.094], [1.914, 2.376, -10.163], [-2.01, 1.792, -9.918], [-1.942, 6.084, -9.629], [-4.134, 6.002, -8.395], [0.033, 1.967, -8.385], [-3.912, 2.044, -8.221], [-4.015, 4.055, -6.985], [0.014, -0.002, -7.058], [-0.005, 3.96, -7.036], [-6.019, 3.995, -5.704], [2.012, 3.997, -5.727], [-1.995, 4.015, -5.712], [-2.001, 6.003, -4.164], [2.001, 2.001, -4.164], [-2.001, 2.001, -4.164], [-4.002, 2.001, -2.616], [-4.002, 6.003, -2.616], [0.0, 2.001, -2.616], [-4.002, 4.002, -1.308], [0.0, 0.0, -1.308], [0.0, 4.002, -1.308], [-6.003, 4.002, 0.0], [2.001, 4.002, 0.0], [-2.001, 4.002, 0.0], [-2.001, 6.003, 1.549], [2.001, 2.001, 1.549], [-2.001, 2.001, 1.549], [-4.002, 2.001, 3.098], [-4.002, 6.003, 3.098], [0.0, 2.001, 3.098], [-4.002, 4.002, 4.406], [0.0, 0.0, 4.406], [0.0, 4.002, 4.406], [-5.991, 3.995, 5.711], [1.998, 3.98, 5.69], [-2.01, 4.014, 5.718], [-2.08, 1.974, 7.231], [-5.981, 5.997, 7.272], [-1.975, 6.023, 7.298], [-0.055, 2.002, 8.741], [-3.988, 6.024, 8.827], [0.007, 5.946, 8.887], [-0.025, 0.03, 10.018], [-0.013, 3.925, 10.109], [-3.481, 4.023, 10.714], [1.92, 3.796, 11.485], [-6.101, 4.036, 11.46], [-1.026, 3.771, 12.402], [-2.856, 1.73, 12.62], [-5.437, 5.986, 12.785], [-0.077, 0.919, 13.137], [-1.594, 6.259, 13.585], [-3.557, 4.213, 13.704], [1.056, 3.856, 14.814], [-1.678, 2.807, 14.927], [-4.036, 6.655, 15.037], [-5.821, 4.648, 15.216], [-0.226, 1.024, 16.204], [-3.335, 4.221, 16.726], [-0.496, 3.386, 17.398], [-2.695, 7.22, 17.352], [1.432, 5.457, 17.379], [2.359, 2.437, 17.648], [-0.947, 5.703, 18.615], [-0.204, 1.009, 19.236], [-5.401, 4.131, 19.585], [0.851, 4.109, 19.672], [-3.364, 6.049, 19.702], [-2.463, 3.228, 19.902], [2.358, 2.407, 20.992]]}, "structure_relaxed_in_r2scan": {"lattice_angstrom": [[4.002, 4.002, 0.0], [-8.004, 4.002, 0.0], [3.539, -0.025, 37.092]], "species": ["Er", "Pt", "Pt", "Er", "Pt", "Pt", "P", "Pt", "Er", "Er", "Pt", "Pt", "P", "P", "In", "In", "In", "P", "P", "P", "Ga", "Ga", "Ga", "P", "P", "P", "In", "In", "In", "P", "P", "P", "Ga", "Ga", "Ga", "P", "P", "P", "In", "In", "In", "P", "P", "P", "Ga", "Ga", "Ga", "P", "P", "P", "In", "In", "In", "P", "P", "P", "Ga", "Ga", "Er", "P", "P", "Pt", "Pt", "Pt", "Er", "Er", "Pt", "Er", "Pt", "Pt", "Pt", "Pt", "Er", "Pt", "Pt", "Pt", "Er", "Pt", "Er", "Pt", "Pt", "Pt", "Er", "Pt"], "cartesian_positions_angstrom": [[-4.432, 5.747, -15.595], [-3.592, 3.002, -15.205], [0.412, 0.497, -15.195], [1.33, 3.947, -15.096], [-1.549, 4.891, -15.167], [-5.886, 3.149, -13.59], [-0.168, 5.647, -13.389], [1.717, 1.881, -13.276], [-1.172, 2.397, -13.248], [-3.624, 4.876, -12.478], [3.595, 3.675, -12.526], [0.966, 4.224, -11.925], [-6.345, 3.948, -11.419], [-1.395, 4.02, -11.115], [1.912, 2.387, -10.138], [-2.04, 1.801, -9.915], [-1.97, 6.068, -9.647], [-4.145, 6.0, -8.398], [0.018, 1.962, -8.388], [-3.939, 2.039, -8.227], [-4.031, 4.048, -6.988], [0.004, -0.004, -7.055], [-0.021, 3.958, -7.032], [-6.029, 3.995, -5.708], [2.0, 3.999, -5.733], [-2.011, 4.015, -5.716], [-2.001, 6.003, -4.164], [2.001, 2.001, -4.164], [-2.001, 2.001, -4.164], [-4.002, 2.001, -2.616], [-4.002, 6.003, -2.616], [0.0, 2.001, -2.616], [-4.002, 4.002, -1.308], [0.0, 0.0, -1.308], [0.0, 4.002, -1.308], [-6.003, 4.002, 0.0], [2.001, 4.002, 0.0], [-2.001, 4.002, 0.0], [-2.001, 6.003, 1.549], [2.001, 2.001, 1.549], [-2.001, 2.001, 1.549], [-4.002, 2.001, 3.098], [-4.002, 6.003, 3.098], [0.0, 2.001, 3.098], [-4.002, 4.002, 4.406], [0.0, 0.0, 4.406], [0.0, 4.002, 4.406], [-5.994, 3.997, 5.723], [2.001, 3.972, 5.708], [-2.008, 4.025, 5.724], [-2.07, 1.983, 7.225], [-5.98, 5.986, 7.299], [-1.986, 6.025, 7.319], [-0.061, 2.017, 8.766], [-3.989, 5.997, 8.886], [0.025, 5.969, 8.891], [-0.047, 0.037, 10.016], [-0.052, 3.963, 10.135], [-3.534, 3.977, 10.739], [1.917, 3.816, 11.494], [-6.149, 4.043, 11.451], [-1.056, 3.8, 12.417], [-2.868, 1.716, 12.665], [-5.462, 5.993, 12.8], [-0.075, 0.904, 13.155], [-1.638, 6.273, 13.508], [-3.57, 4.182, 13.73], [1.051, 3.873, 14.802], [-1.654, 2.807, 14.912], [-4.032, 6.655, 15.019], [-5.79, 4.605, 15.217], [-0.182, 1.039, 16.176], [-3.29, 4.241, 16.7], [-0.46, 3.395, 17.352], [-2.752, 7.184, 17.344], [1.462, 5.479, 17.324], [2.376, 2.421, 17.601], [-0.922, 5.71, 18.58], [-0.217, 1.04, 19.164], [-5.421, 4.139, 19.508], [0.881, 4.107, 19.572], [-3.34, 6.017, 19.686], [-2.445, 3.233, 19.859], [2.365, 2.404, 20.918]]}}, {"contact_face": "(100)", "contact_strains_percent": [5.3, 5.3], "area_angstrom2": 64.1, "formula": "Er17Ga16In16P34Pt27", "electron_barrier_eV": 0.52, "hole_barrier_eV": 1.21, "interface_energy_J_per_m2": 0.25, "rough_electron_barriers_at_the_semiconductors_upper_and_lower_faces_from_the_field_in_its_middle_eV": [0.44, 0.6], "k_mesh": [4, 4, 1], "largest_force_eV_per_angstrom": 0.117, "relaxation_settled": true, "thickest_mixed_layer_angstrom": 3.2, "contact_atoms": 44, "contact_atoms_over_3.6_angstrom_from_the_semiconductors": 19, "structure_from_the_learned_potential": {"lattice_angstrom": [[8.004, 0.0, 0.0], [0.0, 8.004, 0.0], [0.794, -3.327, 36.89]], "species": ["Pt", "Pt", "Pt", "Pt", "Er", "Er", "P", "Pt", "P", "Pt", "Er", "Pt", "Pt", "P", "Er", "In", "In", "In", "In", "P", "P", "P", "P", "Ga", "Ga", "Ga", "Ga", "P", "P", "P", "P", "In", "In", "In", "In", "P", "P", "P", "P", "Ga", "Ga", "Ga", "Ga", "P", "P", "P", "P", "In", "In", "In", "In", "P", "P", "P", "P", "Ga", "Ga", "Ga", "Ga", "P", "P", "P", "P", "In", "In", "In", "In", "P", "P", "P", "P", "Ga", "Er", "Ga", "Ga", "P", "P", "P", "Er", "Er", "Pt", "Pt", "Ga", "Pt", "Er", "Er", "Pt", "Pt", "Pt", "Pt", "Er", "Er", "Pt", "Pt", "Pt", "Pt", "Er", "Er", "Pt", "Pt", "Pt", "Pt", "Er", "Er", "Pt", "Pt", "Pt", "Pt", "Er", "Er"], "cartesian_positions_angstrom": [[0.703, 6.494, -15.159], [6.494, 4.882, -14.93], [4.322, 2.702, -14.701], [2.563, 0.472, -14.753], [3.763, 5.693, -13.937], [6.754, 2.602, -13.195], [4.017, 1.022, -13.068], [0.921, 4.824, -13.062], [6.656, 5.701, -12.743], [2.084, 2.374, -12.559], [0.858, 7.728, -12.491], [5.941, 7.929, -12.286], [5.227, 4.337, -11.476], [2.74, 4.505, -11.484], [0.129, 4.038, -10.37], [5.8, 1.846, -10.159], [2.114, 1.422, -10.003], [5.87, 6.608, -9.89], [2.164, 6.53, -9.75], [7.97, 1.997, -8.475], [7.98, 5.992, -8.383], [3.988, 1.928, -8.371], [4.059, 6.05, -8.206], [0.004, 0.041, -7.042], [-0.016, 3.96, -7.008], [4.022, 8.043, -6.948], [4.0, 3.95, -7.074], [6.042, 0.011, -5.705], [5.987, 3.986, -5.731], [1.985, 8.012, -5.717], [2.003, 3.996, -5.746], [6.003, 6.003, -4.164], [6.003, 2.001, -4.164], [2.001, 6.003, -4.164], [2.001, 2.001, -4.164], [8.004, 6.003, -2.616], [0.0, 2.001, -2.616], [4.002, 6.003, -2.616], [4.002, 2.001, -2.616], [0.0, 0.0, -1.308], [0.0, 4.002, -1.308], [4.002, 8.004, -1.308], [4.002, 4.002, -1.308], [6.003, 0.0, 0.0], [6.003, 4.002, 0.0], [2.001, 8.004, 0.0], [2.001, 4.002, 0.0], [6.003, 6.003, 1.549], [6.003, 2.001, 1.549], [2.001, 6.003, 1.549], [2.001, 2.001, 1.549], [8.004, 6.003, 3.098], [0.0, 2.001, 3.098], [4.002, 6.003, 3.098], [4.002, 2.001, 3.098], [0.0, 0.0, 4.406], [0.0, 4.002, 4.406], [4.002, 8.004, 4.406], [4.002, 4.002, 4.406], [6.002, -0.007, 5.716], [5.99, 3.988, 5.666], [2.004, 7.96, 5.716], [2.02, 4.031, 5.787], [6.032, 2.044, 7.212], [6.073, 5.936, 7.195], [1.938, 1.954, 7.238], [2.088, 6.048, 7.396], [-0.018, 6.168, 8.824], [3.936, 1.798, 8.835], [7.995, 2.039, 8.882], [4.189, 6.114, 8.954], [4.063, 3.901, 9.813], [6.251, 0.103, 9.882], [7.894, 4.179, 9.966], [3.448, 1.107, 11.2], [2.046, 4.164, 11.32], [5.861, 3.547, 11.437], [1.564, 7.641, 11.491], [4.006, 6.039, 11.959], [0.386, 2.109, 12.02], [5.592, 1.144, 12.453], [1.157, 5.774, 13.032], [7.21, 7.332, 13.125], [3.45, 2.922, 12.958], [6.489, 4.41, 13.968], [2.489, 0.334, 14.093], [5.284, 7.353, 14.767], [1.334, 3.421, 14.605], [7.35, 1.373, 14.751], [3.455, 5.202, 14.704], [0.469, 6.312, 15.867], [4.583, 2.307, 15.648], [1.387, 1.399, 16.529], [5.389, 5.335, 16.632], [3.265, 7.153, 16.713], [7.539, 3.485, 16.573], [2.518, 4.209, 17.474], [6.301, 0.207, 17.548], [1.202, 7.504, 18.487], [5.53, 3.136, 18.307], [3.362, 1.329, 18.363], [7.301, 5.341, 18.564], [4.503, 6.159, 19.464], [0.327, 2.302, 19.234], [5.309, 1.164, 20.183], [1.558, 5.327, 20.08], [7.387, 7.268, 20.51], [3.628, 3.387, 20.14], [6.935, 4.563, 21.5], [2.248, 0.072, 21.27]]}, "structure_relaxed_in_r2scan": {"lattice_angstrom": [[8.004, 0.0, 0.0], [0.0, 8.004, 0.0], [0.801, -3.302, 36.717]], "species": ["Pt", "Pt", "Pt", "Pt", "Er", "Er", "P", "Pt", "P", "Pt", "Er", "Pt", "Pt", "P", "Er", "In", "In", "In", "In", "P", "P", "P", "P", "Ga", "Ga", "Ga", "Ga", "P", "P", "P", "P", "In", "In", "In", "In", "P", "P", "P", "P", "Ga", "Ga", "Ga", "Ga", "P", "P", "P", "P", "In", "In", "In", "In", "P", "P", "P", "P", "Ga", "Ga", "Ga", "Ga", "P", "P", "P", "P", "In", "In", "In", "In", "P", "P", "P", "P", "Ga", "Er", "Ga", "Ga", "P", "P", "P", "Er", "Er", "Pt", "Pt", "Ga", "Pt", "Er", "Er", "Pt", "Pt", "Pt", "Pt", "Er", "Er", "Pt", "Pt", "Pt", "Pt", "Er", "Er", "Pt", "Pt", "Pt", "Pt", "Er", "Er", "Pt", "Pt", "Pt", "Pt", "Er", "Er"], "cartesian_positions_angstrom": [[0.71, 6.537, -15.134], [6.561, 4.891, -14.872], [4.286, 2.704, -14.613], [2.621, 0.449, -14.719], [3.73, 5.649, -13.944], [6.769, 2.601, -13.189], [4.03, 1.003, -13.012], [0.872, 4.812, -13.08], [6.663, 5.744, -12.723], [2.105, 2.381, -12.558], [0.875, 7.75, -12.541], [5.983, 7.951, -12.233], [5.247, 4.344, -11.512], [2.72, 4.582, -11.512], [0.15, 4.018, -10.425], [5.787, 1.872, -10.178], [2.074, 1.42, -10.037], [5.847, 6.553, -9.896], [2.174, 6.527, -9.791], [7.96, 2.03, -8.468], [7.984, 5.96, -8.416], [3.976, 1.921, -8.377], [4.036, 6.048, -8.189], [-0.0, 0.034, -7.084], [-0.008, 3.963, -7.019], [4.014, 8.036, -6.945], [3.994, 3.944, -7.09], [6.044, 0.008, -5.705], [5.985, 3.988, -5.73], [1.971, 8.013, -5.71], [2.008, 3.996, -5.727], [6.003, 6.003, -4.164], [6.003, 2.001, -4.164], [2.001, 6.003, -4.164], [2.001, 2.001, -4.164], [8.004, 6.003, -2.616], [0.0, 2.001, -2.616], [4.002, 6.003, -2.616], [4.002, 2.001, -2.616], [0.0, 0.0, -1.308], [0.0, 4.002, -1.308], [4.002, 8.004, -1.308], [4.002, 4.002, -1.308], [6.003, 0.0, 0.0], [6.003, 4.002, 0.0], [2.001, 8.004, 0.0], [2.001, 4.002, 0.0], [6.003, 6.003, 1.549], [6.003, 2.001, 1.549], [2.001, 6.003, 1.549], [2.001, 2.001, 1.549], [8.004, 6.003, 3.098], [0.0, 2.001, 3.098], [4.002, 6.003, 3.098], [4.002, 2.001, 3.098], [0.0, 0.0, 4.406], [0.0, 4.002, 4.406], [4.002, 8.004, 4.406], [4.002, 4.002, 4.406], [6.004, -0.009, 5.716], [5.991, 3.984, 5.68], [2.003, 7.968, 5.731], [2.013, 4.036, 5.795], [6.022, 2.029, 7.244], [6.066, 5.942, 7.224], [1.946, 1.959, 7.285], [2.091, 6.053, 7.434], [-0.024, 6.16, 8.854], [3.962, 1.787, 8.844], [7.973, 2.007, 8.904], [4.192, 6.095, 8.977], [4.043, 3.893, 9.851], [6.281, 0.071, 9.97], [7.901, 4.146, 9.973], [3.478, 1.043, 11.218], [2.026, 4.201, 11.318], [5.86, 3.553, 11.472], [1.532, 7.703, 11.574], [3.995, 6.056, 12.044], [0.414, 2.126, 12.11], [5.619, 1.203, 12.448], [1.164, 5.835, 13.076], [7.143, 7.31, 13.122], [3.487, 2.947, 12.895], [6.495, 4.425, 13.981], [2.504, 0.353, 14.124], [5.247, 7.411, 14.767], [1.355, 3.434, 14.576], [7.337, 1.373, 14.741], [3.447, 5.181, 14.681], [0.519, 6.28, 15.872], [4.593, 2.333, 15.612], [1.413, 1.445, 16.47], [5.37, 5.348, 16.596], [3.231, 7.128, 16.687], [7.548, 3.509, 16.505], [2.559, 4.176, 17.449], [6.299, 0.187, 17.476], [1.142, 7.551, 18.404], [5.55, 3.099, 18.208], [3.375, 1.314, 18.298], [7.29, 5.323, 18.519], [4.536, 6.181, 19.419], [0.286, 2.288, 19.154], [5.325, 1.167, 20.098], [1.591, 5.376, 19.975], [7.372, 7.266, 20.435], [3.656, 3.4, 20.017], [6.966, 4.576, 21.399], [2.233, 0.046, 21.17]]}}], "notes_on_the_results": {"notes": ["in cells 1 and 2 the two interfaces together are rich in the semiconductor's anions, as the search could choose among a face's endings and add atoms; a real contact with fewer to draw on could have another barrier", "in 1 of its 3 cells the two crystals have mixed, so the interface isn't abrupt: the barrier there is that of the mixed layer found, and not of the contact's own crystal and face, and the interface energy includes the heat of that reaction, as far as this thin cell and short search let it go", "the search could add or remove atoms at the chemical potentials given, as if from a reservoir, and the interface energy includes what that gained; had the two crystals been their only source, with pure elements left over or the alloy's proportions shifted, the same cells would give 0.86 J/m², or less if those elements reacted in turn", "along (001) this ordered alloy is a stack of pure planes, and the search tried only three of each face's four endings, so which parent compound's layer meets the contact, and a surplus of up to a plane, may come from that limit or from only a slight preference"]}, "run_times": ["structure search with the learned potential PET-MAD, 3 runs (84 to 145 atoms): 486 to 791 s each on 16 vCPUs (AMD EPYC, Intel Xeon).", "r²SCAN relaxation in our DFT code, 3 runs (84 to 145 atoms): 78 to 203 s each on 16 vCPUs (AMD EPYC).", "r²SCAN single point in our DFT code (145 atoms): 1,054 s on 16 vCPUs (AMD EPYC).", "r²SCAN single point in our DFT code, 2 runs (84 to 110 atoms): 97 to 145 s each on 16 vCPUs (AMD EPYC)."]}